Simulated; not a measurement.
{"formula": "Rb3NaMn2O8", "space_group": "P-3m1", "property": "Bader charges", "method": {"name": "r²SCAN+U (U = 1.7 eV on Mn), with Bader's analysis of the density", "program": "our DFT code", "known_error": "In our tests on over 100 crystals, our DFT code's and VASP's mean charges of an element differed by 0.01 e in the median, and by about 0.3 e at most, in perchlorates, where our DFT code's match a calculation with all the electrons."}, "notes": ["Sites are numbered by element in the order of the structure's list, and are given only where an element's atoms differ by 0.05 e or more.", "A Bader charge is not an oxidation state: in a salt it's usually smaller, and in an alloy it also counts how the atoms share the space.", "Our own script averages the atoms' charges, and gives any maximum of the density on a bond between two like atoms of a non-metal or metalloid to those atoms.", "The remaining notes are on the crystal's structure and ground state.", "In our tests on oxides, the gap in r²SCAN with a U missed measured ones by 0.5 eV on average, and was about as often too wide as too narrow.", "r²SCAN+U can choose the wrong magnetic order, or give one to a crystal that really has none."], "caution": "The crystal's structure or ground state is in some doubt; see the notes after the results.", "values": {"mean_charges_e": {"Rb": 0.88, "Na": 0.9, "Mn": 2.01, "O": -0.94}, "charges_of_unlike_sites_e": {"O1": -0.87, "O2": -0.97}, "mean_basin_volumes_Å3": {"Rb": 24.7, "Na": 8.4, "Mn": 7.3, "O": 17.4}}, "structure": {"cell": {"a": 5.929, "c": 7.76}, "sites": [["Rb", "1a", 0, 0, 0], ["Rb", "2d", "1/3", "2/3", 0.3334], ["Na", "1b", 0, 0, 0.5], ["Mn", "2d", "1/3", "2/3", 0.7678], ["O", "2d", "1/3", "2/3", 0.9761], ["O", "6i", 0.1832, 0.8168, 0.6924]], "relaxed_in": "r²SCAN+U (U = 1.7 eV on Mn)", "starting_structure": "a guess, made by putting other elements into another crystal's structure, and relaxing or resizing it with learned potentials"}, "ground_state": {"method": "r²SCAN+U", "program": "our DFT code", "energy_above_hull_meV_per_atom": 14, "magnetic_order": "ferromagnetic", "kind_of_order_is_decided_in_this_method": false}, "notes_on_the_results": {"notes": ["The remaining notes are on the crystal's structure and ground state.", "The magnetic order is undecided, since the lowest states are too close to rank with confidence.", "The gap depends on the order: in r²SCAN+U and on the same k-points, another state, with opposed spins and no net moment, has a gap that is 0.08 eV wider.", "In its magnetic order, a distortion shifts atoms by up to 0.02 Å, which is averaged out in the structure that is given."]}, "run_times": {"this_property": ["Our DFT code, r²SCAN+U single point with Bader charges (14 atoms, 196 k-points, spin-polarised): 33 s on 16 vCPUs (Intel Xeon)."]}}